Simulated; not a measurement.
{"formula": "BaSe2", "space_group": "C2/c", "property": "doping limits", "method": {"name": "r²SCAN+rVV10 supercells of the charged native defects, at one k-point, corrected for their size, and set against HSE06's band edges", "program": "VASP 6.6.1, with our DFT code for the band edges and the permittivity, and pydefect 0.10.1 for the correction", "known_error": "Where two crystals' limits differed by 0.75 eV or more, the one with the lower value had reached the higher measured carrier density in 26 of 26 p-type pairs, mostly against three oxides, and 36 of 47 n-type ones, and in wide gaps the limits can be too hopeful by 0.7 eV or more."}, "notes": ["The limits are from vacancies of Ba and Se; the vacancy of a whole Se₂ group; interstitial Ba and Se; the antisites Ba on Se and Se on Ba. Net charges are in brackets, with any spin. The elements' usual charges are no guide here, so each is taken with its electrons paired at growing charges of both signs, up to one that is too great for it, and beyond 4 only as far as its ions' full charges lead. One that involves only Ba keeps its usual charge, though. Unpaired electrons are tried where one of those states has a level for them. A listed state needn't be the defect's stable one anywhere in the gap, and at a high charge may include carriers that the host traps beside it. A defect that rebuilds its bonds in a way that wasn't calculated may cost less, which would make a limit too hopeful. No group was calculated as an interstitial. The supercell has 48 atoms, and its images lie 9.9 Å apart. There, at one mean-value k-point, away from Γ, VASP relaxed 57 defect structures with PBEsol, and then, with r²SCAN+rVV10, each defect's best at each charge that it held. A relaxation stops, often at its first step in the second functional, once it is predicted to gain under 4 meV more in the first or 8 meV in the second, and that gain is counted. One that runs out of steps may have up to 50 meV left. The size correction (after Kumagai and Oba) uses a static permittivity of 8.4 to 13.5 by axis.", "A limit is the Fermi level at which the first of these native defects costs nothing, and says nothing of whether a dopant dissolves or is shallow."], "caution": "The crystal's structure or ground state is in some doubt; see the notes after the results.", "structure": {"cell": {"a": 9.775, "b": 4.915, "c": 9.314, "beta": 117.87}, "sites": [["Ba", "4e", 0, 0.1279, 0.25], ["Se", "8f", 0.1567, 0.3711, 0.0271]], "relaxed_in": "r²SCAN+rVV10", "starting_structure": "a measured one from the Crystallography Open Database"}, "values": {"host_band_gap_eV": 1.64, "p_type_limit_above_valence_band_eV": -0.31, "n_type_limit_below_conduction_band_eV": 0.15, "growth_for_these_limits": "the only one that competing phases leave"}, "ground_state": {"method": "r²SCAN+rVV10", "program": "our DFT code", "energy_above_hull_meV_per_atom": 11, "magnetic_order": "none"}, "notes_on_the_results": {"notes": ["Aligned by the mean electrostatic potential, HSE06's valence-band top lies 0.34 eV below r²SCAN+rVV10's, and its conduction-band bottom 0.30 eV above r²SCAN+rVV10's, whose gap is 1.00 eV with the supercell's settings. The chemical potentials are bounded by the crystal's competing phases, calculated in our DFT code with r²SCAN+rVV10 at 0 K. Any lower form of its own formula is ignored. These energies put the crystal 11 meV per atom above its competing phases of other formulas, which is within the functional's error, so it is taken as level with them, which narrows the chemical potentials' range or fixes them.", "p-type limit: −0.31 eV, counted from the valence-band top into the gap, and so inside the band. Only with the Fermi level there would interstitial Se (2+) cost nothing. This is with chemical potentials, counted from the elements at 0 K, of −4.65 eV for Ba and −0.14 eV for Se, in equilibrium with solid BaSe from the Materials Project and solid BaSe₃ from the Materials Project.", "In that growth, with the Fermi level at the valence-band top, the formation energies, in the order in which the donors would pin it, are 0.61 eV for interstitial Se (2+), 1.15 eV for Se on Ba (2+), 1.21 eV for the Se₂ vacancy (2+), 0.71 eV for interstitial Se (+, spin 1/2), 2.03 eV for Ba on Se (2+), 2.35 eV for interstitial Ba (2+) and 1.30 eV for Se on Ba (+, spin 1/2). For interstitial Ba (+) there is only a rough estimate from PBEsol, by which it would pin the Fermi level later. Interstitial Se (2+) has 2 Se at 2.43 to 2.47 Å, and one Se atom has moved 1.2 Å away from it.", "n-type limit: 0.15 eV, counted from the conduction-band bottom into the gap. With the Fermi level there, the Se vacancy (4−) costs nothing. By HSE06's edges that is too near the edge to tell whether n-type doping is hindered. This is in the same growth.", "In that growth, with the Fermi level at the conduction-band bottom, the formation energies, in the order in which the acceptors would pin it, are −0.61 eV for the Se vacancy (4−), −0.10 eV for the Se vacancy (2−), −0.16 eV for interstitial Se (4−), 0.16 eV for the Se₂ vacancy (4−), 0.32 eV for Se on Ba (4−), 0.36 eV for interstitial Se (3−, spin 1/2), 0.30 eV for interstitial Se (2−), 0.50 eV for the Ba vacancy (2−), 0.72 eV for Se on Ba (2−), 1.41 eV for Ba on Se (3−, spin 1/2), 1.12 eV for the Se₂ vacancy (2−), 1.37 eV for Ba on Se (2−), 1.18 eV for the Ba vacancy (−, spin 1/2), 1.49 eV for interstitial Se (−, spin 1/2) and 1.50 eV for Se on Ba (−, spin 1/2). Where a defect costs more at a greater charge, by these energies it never takes that charge with the Fermi level in the gap. Around the Se vacancy (4−), its nearest Se (at first 2.42 Å away) moves about 0.2 Å inwards.", "The Se vacancy (2+), the Se vacancy (+), the Se₂ vacancy (4+), the Se₂ vacancy (3+), interstitial Se (4+), interstitial Se (3+), Ba on Se (4+), Se on Ba (4+) and Se on Ba (3+) are left out, since each doesn't hold that charge here, and takes electrons from the valence band or from distant atoms. Ba on Se (4−) is left out, since it doesn't hold that charge here, and gives electrons to the conduction band or to distant atoms. Whether a defect holds a charge was tested only in PBEsol or r²SCAN, so a state that is left out might be held with the Fermi level between r²SCAN's band edge and HSE06's. Both limits lie beyond r²SCAN's own band edges, so such a state could pin the Fermi level sooner. A hole or an electron in a wide orbital that is made of a band's own states is taken to move with that band's edge from r²SCAN to HSE06. The formation energies above include that change, which is 0.34 eV for interstitial Se (−, spin 1/2) and 0.34 eV for interstitial Se (3−, spin 1/2).", "The remaining notes are on the crystal's structure and ground state.", "At its size, the gap in r²SCAN+rVV10 is typically 20 to 40% too narrow, by our tests, and can be under half the real one."]}, "run_times": {"this_property": ["Our DFT code, r²SCAN single point, 2 runs (6 atoms): 7 s (60 k-points) and 14 s (240 k-points) on 4 vCPUs (AMD EPYC).", "Our DFT code, r²SCAN single point with band energies, 5 runs (6 atoms): from 6 s (60 k-points, bands at 15 k-points) to 15 s (60 k-points, bands at 103 k-points) on 4 vCPUs (AMD EPYC), summing to 53 s.", "Our DFT code, HSE06 single point with band energies (6 atoms, 81 k-points, bands at 7 k-points): 2.0 min on 16 vCPUs (AMD EPYC).", "Our DFT code, r²SCAN DFPT Γ-point phonons, permittivity and Born charges with their ground state (6 atoms, 120 k-points, 800-point k-mesh for the density and further k-points of its own for the field's response): 2.3 min on 16 vCPUs (AMD EPYC).", "pydefect, finite-size charge corrections, 79 runs: 2 to 3 s each on 4 vCPUs, summing to 3.1 min.", "Its runs, timed or not, include those on the perfect crystal, and any on an element, but not those behind its hull of competing phases."]}}